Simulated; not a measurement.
{"formula": "BaSrGe", "space_group": "Pnma", "property": "refractive index and optical absorption", "method": {"name": "r²SCAN by independent particles, moved to HSE06's gap, without excitons, local fields, phonons or spin–orbit coupling", "program": "dft", "known_error": "In our tests on 54 crystals with direct gaps over 1.2 eV, it missed the refractive index measured below the gap by 3% on average, while Abbe numbers were about a quarter too high, and absorption near the edge was often only half the measured."}, "caution": "The crystal's structure or ground state is in some doubt; see the notes after the results.", "values": {"refractive_index_at_long_wavelengths": 3.87, "electronic_permittivity": 15.0, "refractive_index_at_589_nm": 3.78, "refractive_index_at_589_nm_by_polarisation": {"along a": 3.56, "along b": 3.46, "along c": 4.32}, "birefringence_at_long_wavelengths": 0.316, "birefringence_at_589_nm": 0.854, "abbe_number": null, "onset_of_direct_absorption_at_1_per_μm_eV": 0.37, "onset_above_band_gap_eV": 0.03, "onset_of_direct_absorption_at_10_per_μm_eV": 1.37, "direct_absorption_at_589_nm_per_μm": 45, "efficiency_of_an_ideal_solar_cell_0.5_μm_thick_by_direct_absorption_percent": 6.6}, "structure": {"cell": {"a": 8.626, "b": 5.272, "c": 9.626}, "sites": [["Ba", "4c", 0.0257, 0.25, 0.1753], ["Sr", "4c", 0.1447, 0.25, 0.5796], ["Ge", "4c", 0.2671, 0.25, 0.8978]], "relaxed_in": "r²SCAN", "starting_structure": "a calculated one from the Open Quantum Materials Database"}, "ground_state": {"method": "r²SCAN", "program": "dft", "energy_above_hull_meV_per_atom": 0, "magnetic_order": "none"}, "notes_on_the_results": {"notes": ["Every transition is moved up by 0.15 eV, which makes the least direct gap 0.34 eV, as in HSE06. That is also its band gap.", "The transition across r²SCAN's least direct gap, at Γ, is allowed: its Kane energy 2|p|²/m is 1.09 eV, as a mean over polarisations (0.00 along a, 3.3 along b and 0.00 along c).", "Some polarisation reaches 1 per μm at 0.34 eV, and at 0.92 eV all of them do, a spread of 0.58 eV. By axis, it is first reached at 0.70 eV along a, 0.34 eV along b and 0.92 eV along c.", "Up to 7 eV, the mean ε₂, smoothed, has a peak of 17 at 2.0 eV.", "Light of 589 nm lies above the direct gap, so the index there is the real part of a complex one, which we haven't tested and which can change fast with the wavelength. The mean index doesn't rise from 656 nm to 486, where it is 4.39 and 3.12, so it has no Abbe number.", "Sunlight (AM1.5G) offers 68.0 mA/cm² above the band gap of 0.34 eV, of which a film 500 nm thick on a mirror, with no reflection at its front, absorbs 65.6. With only the radiative loss of a perfect absorber with that gap, a film's efficiency would be 6.6%.", "The onsets share the error of HSE06's gap. In our tests on 27 semiconductors to which it gave under 1 eV, HSE06 missed the measured gap by 0.2 eV on average.", "The remaining notes are on the crystal's structure and ground state.", "Learned potentials relaxed some other structures of this formula and put them higher, and DFT didn't calculate them, so one may still be lower.", "In r²SCAN, a gap as narrow as this crystal's is often half the real one, or less."]}, "run_times": {"this_property": ["HSE06 single point with band energies, 3 runs (12 atoms, 54 k-points): from 28 s (bands at 5 k-points) to 34 s (bands at 6 k-points) on 32 vCPUs (AMD EPYC), summing to 91 s.", "r²SCAN single point with independent-particle optics, 2 runs (12 atoms, 90 k-points): 33 s (1 k-point for the optics, 57 empty bands) and 37 min (115 empty bands) on 4 vCPUs (AMD EPYC).", "Together these used 3.3 vCPU-hours."]}}